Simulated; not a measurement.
{"material": "amorphous C₆₇H₂₄Si₉ at 2.157 g/cm³", "family": "covalent amorphous films", "design": {"base": "C", "second": "H", "second_percent": 24, "third": "Si", "third_percent": 9, "fourth": null, "fourth_percent": 0, "packing": 79}, "nominal_atomic_percent": {"C": 67.0, "H": 24.0, "Si": 9.0}, "method": "One cell of this glass, which learned potentials quenched from the melt and DFT then relaxed. One cell's values scatter about the glass's. Springs hindered gas molecules from forming while it was hot, and where there is Si they also hinder any O from bonding to C or H. The density is an input. So fast a quench leaves far more dangling bonds than a real film has, and the composition may really crystallise or unmix. VASP then calculated the cells in r²SCAN+rVV10 at one k-point, without spin. A cell counts as relaxed if no force is over 0.15 eV/Å. A learned potential proposes how the ions follow a strain or a field, and directions in which it slides are pinned. That can leave one cell's modulus a fifth too high. The moduli are Voigt's averages, an upper bound. Neighbours are counted within 0.4 Å of the sum of their covalent radii but not across four-membered rings, and their means are over the atoms other than hydrogen. The mean bond length averages each kind of bond's median, and leaves out bonds to hydrogen. The formation energy is from the elements' crystals and molecules, whose runs had their own cutoff and k-meshes, with no correction. The electrons' responses are plain r²SCAN's. The spectrum is of independent electrons on a finer mesh, with the empty bands raised by HSE06's shift. The index is at 633 nm, from ε∞ in a finite field, with that spectrum's dispersion. A defect's absorption can pull a cell's index below √ε∞.", "check_against_measurements": {"summary": "Against measurements on deposited films, at their measured densities, this method's mean error, and its root-mean-square error in a change, were: Young's modulus 15% high and 31% (9 cases, and 4 with no value); index 31% high and 76% (10 cases, and 7 with no value); dielectric constant κ 4% low and 23% (13 cases, and 1 with no value). Over amorphous materials of all sorts, they were 1% high and 2% for 50 bond lengths, and 1% high and 13% for 53 coordination numbers. The index did no better than predicting no change. No formation energy or thermal conductivity was compared.", "properties": {"Young's modulus": {"bar": "missed, with an error in a change of 31%, against a bar of 22% and 143% for predicting no change", "least_change_taken_as_resolved": "37%"}, "dielectric constant κ": {"bar": "missed, with an error in a change of 23%, against a bar of 15% and 40% for predicting no change", "least_change_taken_as_resolved": "27%"}, "mean bond length": {"bar": "missed, with an error in a change of 2.7% among films, against a bar of 2% and 22% for predicting no change", "least_change_taken_as_resolved": "4%"}, "mean coordination number": {"bar": "missed, with an error in a change of 13% (15% among films), against a bar of 10% and 69% for predicting no change", "least_change_taken_as_resolved": "17%"}}, "failed": {"refractive index": "an error in a change of 76%, against a bar of 3.5% and 18% for predicting no change"}}, "atoms_in_the_cell": {"C": 83, "H": 30, "Si": 11}, "density_g_per_cm3": 2.157, "youngs_modulus_gpa": 185.042, "mean_coordination": 3.404, "mean_bond_length_angstrom": 1.593, "formation_energy_ev_per_atom": 0.321, "pressure_gpa": 4.123, "bulk_modulus_gpa": 131.513, "shear_modulus_gpa": 73.111, "hse06_gap_between_levels_at_gamma_ev": 0.767, "failures": ["It gave no response to a field. Its ε∞ was very uneven or far too large, as a level in the gap can make it, and is left out."], "structure_from_the_learned_potential": {"cubic_cell_side_angstrom": 10.094, "positions_angstrom": {"C": [[0.612, 0.812, 8.262], [2.888, 1.699, 8.357], [4.905, 3.15, 2.645], [2.093, 4.075, 1.64], [5.964, 8.491, 7.03], [7.601, 1.249, 1.94], [3.354, 6.928, 5.994], [9.28, 7.78, 9.701], [0.136, 8.632, 8.939], [6.345, 8.642, 1.464], [9.624, 8.972, 3.199], [2.777, 8.389, 3.503], [1.849, 8.769, 5.604], [2.006, 7.514, 6.086], [5.217, 0.664, 5.336], [4.619, 4.088, 8.844], [6.183, 6.695, 3.078], [7.363, 3.566, 7.386], [3.684, 9.011, 9.337], [5.753, 5.405, 3.546], [6.544, 7.157, 1.82], [4.981, 1.081, 9.678], [4.867, 1.634, 2.984], [0.332, 2.832, 2.675], [2.911, 9.309, 4.699], [0.12, 2.153, 8.124], [5.283, 8.706, 0.475], [2.8, 5.354, 7.674], [6.214, 7.143, 7.652], [1.371, 5.12, 3.612], [2.377, 3.02, 8.26], [6.193, 2.687, 7.433], [7.842, 5.955, 6.102], [4.191, 7.823, 10.085], [7.485, 6.209, 7.556], [6.887, 6.267, 0.832], [0.98, 3.221, 8.134], [5.55, 5.069, 8.313], [7.592, 2.675, 1.325], [6.586, 9.616, 7.465], [3.787, 6.226, 7.164], [2.927, 5.242, 1.818], [3.932, 1.132, 1.898], [4.541, 4.245, 0.295], [7.136, 3.873, 1.934], [2.439, 9.363, 8.863], [6.214, 3.951, 3.141], [5.968, 9.445, 2.741], [9.736, 8.137, 2.019], [1.902, 1.533, 3.929], [3.976, 5.389, 0.817], [7.487, 4.325, 9.751], [7.141, 4.916, 0.907], [3.896, 6.592, 4.742], [9.662, 4.124, 5.051], [3.214, 4.175, 8.298], [4.515, 1.826, 0.756], [0.975, 6.65, 6.65], [6.295, 0.853, 2.858], [2.86, 0.691, 4.396], [1.227, 3.969, 2.643], [0.502, 4.645, 8.159], [7.872, 3.016, 10.006], [2.453, 5.993, 2.866], [8.445, 0.571, 4.93], [3.738, 6.589, 0.035], [6.694, 3.269, 4.5], [5.094, 2.843, 8.204], [9.123, 8.509, 0.901], [2.019, 0.602, 8.442], [1.462, 8.418, 9.157], [4.359, 1.578, 8.362], [7.045, 4.835, 8.344], [4.23, 1.385, 4.463], [10.026, 5.416, 4.225], [5.12, 6.133, 7.6], [4.782, 9.747, 9.802], [1.399, 5.58, 7.406], [9.787, 9.828, 8.397], [4.809, 5.5, 4.562], [4.737, 3.12, 1.132], [3.128, 7.093, 3.576], [0.615, 1.623, 3.222]], "H": [[7.008, 6.673, 9.939], [4.888, 9.339, 2.833], [0.954, 9.349, 5.794], [4.043, 2.396, 4.844], [2.197, 3.379, 0.824], [3.825, 0.064, 1.796], [1.72, 7.549, 9.733], [9.619, 6.753, 9.84], [9.797, 3.24, 4.445], [2.304, 2.546, 3.921], [9.47, 2.988, 2.182], [9.56, 4.73, 7.847], [9.314, 5.497, 3.39], [8.315, 7.763, 9.206], [2.199, 8.738, 2.657], [6.176, 7.432, 8.714], [4.657, 4.682, 5.259], [7.082, 6.438, 5.482], [0.295, 4.008, 5.854], [8.337, 6.642, 8.05], [5.809, 3.38, 5.135], [9.069, 1.048, 5.686], [2.936, 1.54, 2.054], [0.284, 7.258, 2.045], [4.057, 3.626, 3.137], [1.93, 4.764, 4.495], [0.503, 9.011, 3.701], [6.052, 1.317, 9.617], [2.873, 6.437, 9.502], [0.522, 4.951, 9.22]], "Si": [[8.374, 2.302, 8.407], [9.152, 0.658, 3.171], [4.747, 8.91, 5.554], [9.499, 6.71, 5.582], [6.357, 8.207, 4.106], [7.899, 4.152, 5.666], [8.549, 8.728, 4.739], [7.773, 9.782, 0.762], [5.601, 1.0, 7.04], [7.961, 0.078, 8.545], [6.808, 1.337, 4.571]]}}, "structure_relaxed_by_dft": {"cubic_cell_side_angstrom": 10.094, "positions_angstrom": {"C": [[0.616, 0.814, 8.286], [2.9, 1.692, 8.373], [4.871, 3.15, 2.67], [2.075, 4.124, 1.596], [5.985, 8.475, 6.995], [7.581, 1.254, 1.953], [3.351, 6.967, 6.022], [9.284, 7.775, 9.697], [0.138, 8.616, 8.918], [6.362, 8.639, 1.46], [9.605, 8.977, 3.203], [2.745, 8.407, 3.498], [1.82, 8.775, 5.581], [2.004, 7.543, 6.119], [5.189, 0.664, 5.348], [4.65, 4.077, 8.846], [6.188, 6.709, 3.073], [7.394, 3.554, 7.39], [3.686, 8.989, 9.336], [5.739, 5.406, 3.563], [6.559, 7.153, 1.823], [4.978, 1.068, 9.693], [4.839, 1.633, 2.998], [0.338, 2.841, 2.613], [2.902, 9.323, 4.695], [0.131, 2.158, 8.143], [5.294, 8.691, 0.467], [2.806, 5.363, 7.689], [6.231, 7.128, 7.627], [1.383, 5.113, 3.611], [2.397, 3.023, 8.272], [6.205, 2.674, 7.423], [7.877, 5.947, 6.101], [4.204, 7.808, 10.072], [7.509, 6.199, 7.561], [6.9, 6.257, 0.822], [0.991, 3.222, 8.146], [5.58, 5.048, 8.283], [7.581, 2.691, 1.348], [6.588, 9.609, 7.45], [3.789, 6.22, 7.168], [2.945, 5.255, 1.825], [3.903, 1.126, 1.914], [4.564, 4.238, 0.296], [7.11, 3.874, 1.945], [2.445, 9.343, 8.839], [6.189, 3.946, 3.159], [5.953, 9.446, 2.749], [9.767, 8.159, 2.014], [1.861, 1.56, 3.965], [4.008, 5.389, 0.825], [7.499, 4.324, 9.743], [7.11, 4.912, 0.901], [3.896, 6.661, 4.755], [9.705, 4.129, 5.071], [3.226, 4.173, 8.318], [4.501, 1.816, 0.771], [0.976, 6.662, 6.683], [6.27, 0.857, 2.873], [2.835, 0.707, 4.405], [1.221, 3.986, 2.609], [0.512, 4.645, 8.178], [7.907, 3.036, 10.018], [2.481, 5.986, 2.885], [8.431, 0.548, 4.951], [3.738, 6.57, 0.04], [6.693, 3.265, 4.51], [5.118, 2.837, 8.213], [9.14, 8.516, 0.896], [2.029, 0.595, 8.464], [1.46, 8.373, 9.07], [4.375, 1.567, 8.381], [7.077, 4.827, 8.324], [4.197, 1.397, 4.484], [10.051, 5.424, 4.237], [5.152, 6.095, 7.558], [4.773, 9.739, 9.818], [1.403, 5.582, 7.414], [9.785, 9.843, 8.416], [4.771, 5.504, 4.537], [4.695, 3.115, 1.143], [3.121, 7.111, 3.596], [0.597, 1.647, 3.211]], "H": [[7.013, 6.66, 9.923], [4.87, 9.328, 2.811], [0.896, 9.332, 5.718], [4.009, 2.403, 4.879], [2.152, 3.457, 0.748], [3.804, 0.05, 1.826], [1.733, 7.46, 9.566], [9.625, 6.746, 9.847], [9.912, 3.237, 4.499], [2.272, 2.571, 3.976], [9.507, 2.974, 2.059], [9.566, 4.733, 7.875], [9.331, 5.524, 3.407], [8.312, 7.758, 9.208], [2.151, 8.746, 2.651], [6.155, 7.455, 8.678], [4.476, 4.624, 5.11], [7.137, 6.446, 5.472], [0.306, 4.075, 5.912], [8.358, 6.634, 8.065], [5.825, 3.371, 5.178], [9.057, 1.039, 5.705], [2.895, 1.521, 2.053], [0.327, 7.281, 2.04], [4.026, 3.614, 3.184], [1.956, 4.718, 4.473], [0.478, 9.081, 3.715], [6.06, 1.277, 9.659], [2.873, 6.398, 9.509], [0.544, 4.962, 9.239]], "Si": [[8.396, 2.313, 8.413], [9.137, 0.676, 3.182], [4.755, 8.91, 5.526], [9.526, 6.727, 5.604], [6.37, 8.216, 4.113], [7.928, 4.136, 5.663], [8.551, 8.713, 4.749], [7.78, 9.786, 0.764], [5.58, 1.002, 7.045], [7.959, 0.087, 8.54], [6.787, 1.324, 4.594]]}}, "run_times": ["melt and quenches on learned NEPs in LAMMPS, and an anneal on PET-MAD-S 1.6, 6 runs (117 to 124 atoms): 13,818 to 15,142 s each on 4 vCPUs (AMD EPYC).", "r²SCAN+rVV10 relaxation in VASP, 6 runs (117 to 124 atoms): 324 to 646 s each on 16 vCPUs (AMD EPYC, Intel Xeon).", "r²SCAN response to a field in VASP, with no result, 3 runs: 66 to 2,781 s each on 16 vCPUs (AMD EPYC).", "r²SCAN+rVV10 elastic constants in VASP, 6 runs (117 to 124 atoms): 696 to 1,193 s each on 16 vCPUs (AMD EPYC, Intel Xeon).", "HSE06 levels in VASP, 4 runs (118 to 124 atoms): 102 to 565 s each on 16 vCPUs (AMD EPYC, Intel Xeon).", "r²SCAN optical spectrum in VASP, 4 runs (118 to 124 atoms): 327 to 564 s each on 16 vCPUs (AMD EPYC, Intel Xeon).", "r²SCAN response to a field in VASP (124 atoms): 2,025 s on 16 vCPUs (AMD EPYC).", "r²SCAN+rVV10 force constants in VASP (124 atoms): 1,034 s on 16 vCPUs (AMD EPYC)."]}